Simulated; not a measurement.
{"formula": "HfTi3Rh2", "space_group": "P4mm", "property": "optical response and colour of a metal", "method": {"name": "r²SCAN", "program": "dft", "known_error": "In our tests on 21 metals, its reflectance near 633 nm missed the measured one by 4 percentage points in the median, but by 19 to 28 in copper, TiN and AuAl₂, and in an earlier test by 38 in VN."}, "notes": ["The spectrum is that of independent particles, without local fields or spin–orbit coupling. The free electrons' damping isn't calculated, but taken as 0.1 eV. The transitions between bands are smeared by 0.1 eV, and their lifetimes, which would smooth peaks and dips, are left out.", "A reflectance is a flat surface's at normal incidence, and the colour is that of its mirror reflection in daylight. They and ε are means over polarisations. The film is free-standing and has that mean ε, and the sunlight is AM1.5G. The sphere is far smaller than the wavelength, and a value for a range is a mean over photon energy.", "The lowest plasmon is taken as the first energy at which ε₁ rises through zero with an ε₂ under 2, or under 5 if that zero is sharp. The strongest peak of energy loss can lie far higher. Over 8 eV ε₁ often grazes zero, so the plasmon can be many eV wide, and another zero could have counted. Its energy hasn't been tested against measurement."], "values": {"unscreened_plasma_energy_of_free_electrons_eV": 3.77, "least_unscreened_plasma_energy_over_polarisations_eV": 3.11, "polarisation_of_plasmon_and_onset": "across c", "lowest_plasmon_eV": 9.76, "interband_onset_eV": null, "reflectance_percent": {"450 nm": 55, "550 nm": 61, "633 nm": 60, "650 nm": 59}, "permittivity_at_633_nm": {"ε1": 3.6, "ε2": 33}, "interband_ε2": {"0.5 eV": 58, "0.75 eV": 66, "1 eV": 38, "1.25 eV": 33, "1.5 eV": 28, "2 eV": 33, "3 eV": 15, "5 eV": 11}, "colour_CIELAB": {"L*": 82, "a*": -2, "b*": 5, "C*": 5}, "sunlight_absorbed_by_an_opaque_piece_percent": 40, "daylight_through_a_10_nm_film_percent": 15, "width_of_hyperbolic_range_eV": 0.0, "absorption_of_a_small_sphere_in_water_um2_per_um3": {"400 to 700 nm": 12, "700 to 1350 nm": 4.1}, "mean_interband_ε2_from_800_to_2500_nm": 45}, "structure": {"cell": {"a": 3.095, "c": 10.058}, "sites": [["Hf", "1a", 0, 0, 0], ["Ti", "1a", 0, 0, 0.3276], ["Ti", "1b", 0.5, 0.5, 0.4981], ["Ti", "1b", 0.5, 0.5, 0.8099], ["Rh", "1a", 0, 0, 0.6526], ["Rh", "1b", 0.5, 0.5, 0.1748]], "relaxed_in": "r²SCAN", "starting_structure": "a calculated one from the Open Quantum Materials Database"}, "ground_state": {"method": "r²SCAN", "program": "dft", "energy_above_hull_meV_per_atom": 21, "magnetic_order": "none"}, "notes_on_the_results": {"notes": ["The free electrons' plasma energy is 3.77 eV (4.1 across c and 3.1 along c). The plasmon is given for light polarised across c, where the crystal conducts best. That polarisation's ε₁ first rises through zero at 0.49 eV, but with an ε₂ of 75 that is too damped to count as a plasmon. The lowest zero that is sharp, or has little loss, is the plasmon at 9.76 eV.", "Up to 8 eV, the mean ε₂ of the transitions between bands has local peaks of 75 at 0.6 eV and 20 at 3.9 eV. For light polarised across c, the ε₂ of the transitions between bands is already over 1 at 0.3 eV, the lowest energy that is looked at, so no onset is given. A clear window, in which it stays under 1 just above the plasmon, is looked for only where the plasmon lies under 5 eV.", "Between 0.5 and 5 eV, a small sphere of it in water absorbs with its most prominent peak at 3.20 eV, where its cross-section for each volume is 24 μm² per μm³ and ε is −1.4 + 14i for the polarisation that absorbs most. By 5 eV that cross-section has risen further, to 44. The sphere's plasmon needs ε₁ near −3.5 and a small ε₂.", "From 0.67 eV to 1.37 eV, ε₁ is negative for one polarisation and positive for another, and that is the widest of several such stretches. But to count as hyperbolic it has to be larger in size than ε₂ in both, and no such range is 0.05 eV wide. Within that stretch it comes nearest at 0.88 eV, where ε is −18 + 50i across c and 10 + 43i along c."]}, "run_times": {"this_property": ["r²SCAN single point with independent-particle optics (6 atoms, 588 k-points, 147-point k-mesh for the optics, 109 bands, k·p interpolation between the k-points): 50 s on 4 vCPUs (AMD EPYC)."]}}